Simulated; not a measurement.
{"formula": "Rb2TiI4Cl2", "space_group": "C2/m", "property": "Bader charges", "method": {"name": "r²SCAN+rVV10, with Bader's analysis of the density", "program": "our DFT code", "known_error": "In our tests on over 100 crystals, our DFT code's and VASP's mean charges of an element differed by 0.01 e in the median, and by about 0.3 e at most, in perchlorates, where our DFT code's match a calculation with all the electrons."}, "notes": ["A Bader charge is not an oxidation state: in a salt it's usually smaller, and in an alloy it also counts how the atoms share the space.", "Our own script averages the atoms' charges, and gives any maximum of the density on a bond between two like atoms of a non-metal or metalloid to those atoms.", "The values leave out spin–orbit coupling.", "The remaining notes are on the crystal's structure and ground state.", "The gap of a halide in r²SCAN+rVV10 is typically 25 to 35% too narrow, by our tests."], "structure": {"cell": {"a": 12.638, "b": 7.92, "c": 6.361, "beta": 98.15}, "sites": [["Rb", "4i", 0.3425, 0, 0.7012], ["Ti", "2a", 0, 0, 0], ["I", "8j", 0.1019, 0.2482, 0.7942], ["Cl", "4i", 0.1412, 0, 0.2736]], "relaxed_in": "r²SCAN+rVV10", "starting_structure": "a calculated one from the Alexandria database"}, "values": {"mean_charges_e": {"Rb": 0.85, "Ti": 1.88, "I": -0.57, "Cl": -0.66}, "mean_basin_volumes_Å3": {"Rb": 29.0, "Ti": 9.7, "I": 46.2, "Cl": 31.3}}, "ground_state": {"method": "r²SCAN+rVV10", "program": "our DFT code", "energy_above_hull_meV_per_atom": 26, "magnetic_order": "none"}, "run_times": {"this_property": ["Our DFT code, r²SCAN+rVV10 single point with Bader charges (9 atoms, 126 k-points): 38 s on 4 vCPUs (Intel Xeon)."]}}